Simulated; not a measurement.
{"formula": "Tl2TiCl6", "space_group": "Fm-3m", "property": "effective masses", "method": {"name": "r²SCAN+rVV10 without spin–orbit coupling or phonons, as the bare bands' conductivity masses, averaged over each edge's carriers at 300 K", "program": "The DFT code and BoltzTraP2 26.3.1", "known_error": "In our tests against HSE06 with spin–orbit coupling, r²SCAN's mean masses were 8% off for the electrons of 12 semiconductors and 13% off for the holes of nine, which were mostly too light."}, "notes": ["The distance to the next band is the least at one k-point, among the states within 0.1 eV of the edge.", "Spin–orbit coupling on its heavy atoms can change the masses markedly.", "The remaining notes are on the crystal's structure and ground state.", "The gap of a halide in r²SCAN+rVV10 is typically 25 to 35% too narrow, by our tests."], "structure": {"cell": {"a": 9.709}, "sites": [["Tl", "8c", 0.25, 0.25, 0.25], ["Ti", "4a", 0, 0, 0], ["Cl", "24e", 0.2412, 0, 0]], "relaxed_in": "r²SCAN+rVV10", "starting_structure": "a calculated one, made by putting other elements into a structure from the Materials Project or the Crystallography Open Database and relaxing it with the learned potential PET-OMat"}, "values": {"electron_mass_mₑ": 2.1, "electron_density_of_states_mass_mₑ": 4.8, "effective_density_of_conduction_states_at_300_K_per_cm3": 2.6e+20, "conduction_bottom_at": "Γ", "distance_to_the_next_conduction_band_eV": 0.0, "hole_mass_mₑ": 0.96, "hole_density_of_states_mass_mₑ": 2.0, "effective_density_of_valence_states_at_300_K_per_cm3": 7e+19, "valence_top_at": "X", "distance_to_the_next_valence_band_eV": 0.06}, "ground_state": {"method": "r²SCAN+rVV10", "program": "dft", "energy_above_hull_meV_per_atom": 0, "magnetic_order": "none"}, "notes_on_the_results": {"notes": ["Three bands meet at the conduction bottom, to within 5 meV."]}, "run_times": {"this_property": ["r²SCAN+rVV10 single point with band energies (9 atoms, 4×4×4 k-mesh, bands at 16 k-points): 6 s on 4 vCPUs (AMD EPYC).", "r²SCAN+rVV10 single point with band energies, 4 runs (9 atoms, 4×4×4 k-mesh): from 5 s (bands at 142 k-points) to 9 s (bands at 320 k-points) on 16 vCPUs (AMD EPYC), summing to 29 s.", "BoltzTraP2, band interpolation and Boltzmann transport (9 atoms, 7 bands, 214 irreducible k-points): 6 s on 4 vCPUs (Intel Xeon).", "Together these used 8.5 vCPU-minutes."]}}